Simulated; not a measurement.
{"formula": "Pt4GaAl", "space_group": "Cmcm", "property": "optical response and colour of a metal", "method": {"name": "r²SCAN", "program": "dft", "known_error": "In our tests on 21 metals, its reflectance near 633 nm missed the measured one by 4 percentage points in the median, but by 19 to 28 in copper, TiN and AuAl₂, and in an earlier test by 38 in VN."}, "notes": ["The spectrum is that of independent particles, without local fields or spin–orbit coupling. The free electrons' damping isn't calculated, but taken as 0.1 eV. The transitions between bands are smeared by 0.1 eV, and their lifetimes, which would smooth peaks and dips, are left out.", "A reflectance is a flat surface's at normal incidence, and the colour is that of its mirror reflection in daylight. They and ε are means over polarisations. The film is free-standing and has that mean ε, and the sunlight is AM1.5G. The sphere is far smaller than the wavelength, and a value for a range is a mean over photon energy.", "The lowest plasmon is taken as the first energy at which ε₁ rises through zero with an ε₂ under 2, or under 5 if that zero is sharp. The strongest peak of energy loss can lie far higher. Over 8 eV ε₁ often grazes zero, so the plasmon can be many eV wide, and another zero could have counted. Its energy hasn't been tested against measurement."], "values": {"unscreened_plasma_energy_of_free_electrons_eV": 3.64, "least_unscreened_plasma_energy_over_polarisations_eV": 3.18, "polarisation_of_plasmon_and_onset": "along c", "lowest_plasmon_eV": 18.7, "interband_onset_eV": null, "reflectance_percent": {"450 nm": 56, "550 nm": 57, "633 nm": 56, "650 nm": 56}, "permittivity_at_633_nm": {"ε1": 0.38, "ε2": 24}, "interband_ε2": {"0.5 eV": 68, "0.75 eV": 51, "1 eV": 35, "1.25 eV": 34, "1.5 eV": 30, "2 eV": 24, "3 eV": 13, "5 eV": 7.3}, "colour_CIELAB": {"L*": 80, "a*": 0, "b*": 0, "C*": 1}, "sunlight_absorbed_by_an_opaque_piece_percent": 40, "daylight_through_a_10_nm_film_percent": 20, "width_of_hyperbolic_range_eV": 0.0, "absorption_of_a_small_sphere_in_water_um2_per_um3": {"400 to 700 nm": 14, "700 to 1350 nm": 4.4}, "mean_interband_ε2_from_800_to_2500_nm": 42}, "structure": {"cell": {"a": 3.862, "b": 12.404, "c": 7.48}, "sites": [["Pt", "4a", 0, 0, 0], ["Pt", "4c", 0, 0.1561, 0.25], ["Pt", "8f", 0, 0.3373, 0.0361], ["Ga", "4c", 0, 0.5098, 0.25], ["Al", "4c", 0, 0.8033, 0.25]], "relaxed_in": "r²SCAN", "starting_structure": "a calculated one from the Alexandria database"}, "ground_state": {"method": "r²SCAN", "program": "dft", "energy_above_hull_meV_per_atom": 59, "magnetic_order": "none"}, "notes_on_the_results": {"notes": ["The free electrons' plasma energy is 3.64 eV (3.4 along a, 3.2 along b and 4.2 along c). The plasmon is given for light polarised along c, where the crystal conducts best. That polarisation's ε₁ first rises through zero at 3.71 eV, but with an ε₂ of 8.8 that is too damped to count as a plasmon. The lowest zero that is sharp, or has little loss, is the plasmon at 18.70 eV.", "For light polarised along c, the ε₂ of the transitions between bands is already over 1 at 0.3 eV, the lowest energy that is looked at, so no onset is given. A clear window, in which it stays under 1 just above the plasmon, is looked for only where the plasmon lies under 5 eV.", "At 633 nm, by axis, ε is 0.99 + 22i along a, 1.1 + 26i along b and −0.90 + 24i along c. Depending on the polarisation, it reflects 54% along a, 57% along b and 57% along c, a contrast of 3 points.", "The absorption of a small sphere of it in water has no strong, clear peak between 0.5 and 5 eV, but rises to 56 μm² per μm³ by 5 eV. The sphere's plasmon needs ε₁ near −3.5 and a small ε₂.", "From 0.56 eV to 2.28 eV, ε₁ is negative for one polarisation and positive for another, and that is the widest of several such stretches. But to count as hyperbolic it has to be larger in size than ε₂ in both, and no such range is 0.05 eV wide. Within that stretch it comes nearest at 0.96 eV, where ε is 6.9 + 37i along a, 13 + 38i along b and −26 + 37i along c."]}, "run_times": {"this_property": ["r²SCAN single point with independent-particle optics (12 atoms, 400 k-points, 186 bands, k·p interpolation between the k-points): 4.8 min on 4 vCPUs (Intel Xeon)."]}}